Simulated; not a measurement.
{"formula": "NaSH", "space_group": "P2_1/m", "property": "orbital make-up of the electronic states", "method": {"name": "r²SCAN, with Löwdin's projections of the states", "program": "our DFT code", "known_error": "In our tests on 61 crystals, our DFT code and VASP agreed within 0.05 eV on a centre and 1 point on a share nine times in ten, but another choice of orbitals often changes a share by 10 to 60% of itself, and typically moves a centre by 0.1 eV, or by 0.3 for an early metal's d and 0.7 for a metal's p."}, "notes": ["Our DFT code projects the states on free atoms' orbitals, made orthogonal by Löwdin's method, and our own script averages over energy, so counts and shares are approximate.", "A shell's centre is the mean energy of the middle 80% of its filled states, over all its element's atoms, and its marks are the means around their 10% and 90% points. Its count includes its share of the bonds, so a formally empty shell has one too.", "Energies are from the valence-band top, and states are counted down to −12 eV, or −17 for S 3p. A shell may have gaps between its marks, so its centre is a mean and needn't be a level. Weight in a distant band can pull a mark far out, and the centre too.", "The shares of the highest filled and the lowest empty state are means over any states that are degenerate with them. Those within 0.3 eV can differ, since a flatter band nearby can outweigh that state.", "The remaining notes are on the crystal's structure and ground state.", "The gap in r²SCAN is typically 20 to 30% too narrow, by our tests."], "caution": "Some of these results are doubtful; see the notes after them.", "values": {"filled_shells": {"H 1s": {"electrons_per_atom": 0.5, "centre_eV": -4.46, "lower_mark_eV": -6.8, "upper_mark_eV": -3.8}, "S 3p": {"electrons_per_atom": 5.0, "centre_eV": -1.57, "lower_mark_eV": -4.6, "upper_mark_eV": -0.3}}, "shares_within_0.3_eV_of_the_valence_band_top_percent": {"S 3p": 99, "the rest": 1}, "shares_within_0.3_eV_of_the_conduction_band_bottom_percent": {"S 3p": 14, "H 1s": 14, "the rest": 71}, "shares_of_the_highest_filled_state_percent": {"S 3p": 99, "the rest": 1}, "shares_of_the_lowest_empty_state_percent": {"H 1s": 6, "S 3p": 3, "the rest": 92}}, "structure": {"cell": {"a": 3.916, "b": 4.448, "c": 5.937, "beta": 99.85}, "sites": [["Na", "2e", 0.2374, 0.25, 0.2669], ["H", "2e", 0.5482, 0.25, 0.8965], ["S", "2e", 0.244, 0.25, 0.7513]], "relaxed_in": "r²SCAN", "starting_structure": "a calculated one from the Materials Project"}, "ground_state": {"method": "r²SCAN", "program": "our DFT code", "energy_above_hull_meV_per_atom": 0, "magnetic_order": "none"}, "notes_on_the_results": {"notes": ["The rest of the states lies in shells that aren't named, such as most elements' outer s, or in no orbital, as between the atoms. At the conduction-band bottom it is so large that the named shells are a poor description. Most metals' empty p shells aren't projected on, so their neighbours' counts and shares take in part of that weight."]}, "run_times": {"this_property": ["Our DFT code, r²SCAN single point with density of states (6 atoms, 210 k-points, 1,820-point k-mesh for the density of states): 8 s on 16 vCPUs (AMD EPYC)."]}}